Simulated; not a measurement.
{"fragment": "SiI3N(C(CH3)(NCH3))(CH3)", "formula": "SiC4H9N2I3", "face": "NiSi(010)", "about": "Part of a network of reactions for the thermal atomic layer deposition of NiSi on itself. The slab was cut from the crystal at rev-vdW-DF2's lattice (a = 5.156, b = 3.364, c = 5.600 Å), and is 6.7 Å thick, with its lowest 40% of atoms held and Ni and Si outermost. In rev-vdW-DF2 its surface energy is 16% above that of the lowest face that was tried, (111), at chemical potentials midway between those of the film's equilibria with its two neighbouring solids. In rev-vdW-DF2's tests of this slab with Cl, CO and an adatom, a finer k-mesh than the energies' moved an energy of adsorption by up to 0.01 eV (0.9%), a wider cell (where the site was the same) by 0.05 eV (3.9%), and more held layers by 0.03 eV (2.3%), where the percentages are of those energies' mean size. Large adsorbates in the wide cell also shift the top atoms sideways, by up to 0.5 Å, which those tests don't cover. ", "method": "Plane-wave PAW DFT. rev-vdW-DF2 made the structures and vibrations, from starts that learned potentials proposed, and r²SCAN+rVV10, optB88-vdW and RPBE are single points on those structures. optB88-vdW is close kin to rev-vdW-DF2, so their agreement shows little, and RPBE has no dispersion, so it binds large fragments too weakly. A star marks what is adsorbed. Each fragment is alone in its cell on a clean face, where a film that grows is crowded and rough. Energies are electronic, with no zero-point energy unless they say so. The slab is Ni60Si60, with its lowest 48 atoms held, in a cell of 1.73 nm² by 25 Å, with a dipole correction. Its k-mesh is 2×2 shifted for structures and 3×3 shifted for energies, which are extrapolated from a Gaussian smearing of 0.2 eV. Each energy had a search for lower electronic states. rev-vdW-DF2's also tested for a magnet, and the other methods have spin only where it found one. Free molecules and solids were relaxed in rev-vdW-DF2 too, in cells and meshes of their own, and each method has one cutoff for them and the slab. Atoms count as bonded within 1.22 times the sum of their covalent radii plus 0.1 Å, and hollows of different stacking aren't told apart. Wavenumbers are with the slab held still, so by the reduced mass the stretch of a bond to one of its atoms is too low, by up to about half where that atom is much the lighter.", "search": "The learned potential PET-MAD relaxed 112 starts, which were made by bringing the free molecule down onto the face, so a form that lies behind a barrier isn't among them. It then tried 96 changes to the lowest. Another learned potential relaxed 144 more starts. DFT relaxed 4 of the proposed structures.", "known_errors": ["Against 9 binding energies of H, O and small molecules on Ru, Rh and Ir, derived from measurements, the mean absolute error was 0.33 eV (29% of the mean size) in rev-vdW-DF2, 0.49 (43%) in r²SCAN+rVV10, 0.33 (29%) in optB88-vdW and 0.29 (25%) in RPBE. In rev-vdW-DF2, all of them were too strong. RPBE's error is mostly that of NH₃ and two alkanes, which it binds too weakly or not at all. In rev-vdW-DF2, 7 differences between them of over 0.2 eV (0.61 on average) were 25% off, and 100% had the right sign. So rev-vdW-DF2 missed our pass mark (0.2 eV and 25%, with differences under 50% off and 85% right in sign). Trends between faces are barely tested. No measured case had a halogen, a precursor or a large ligand, or was on Mo or a compound.", "A random 75 early fragments were searched again, about three times as hard and from another seed. In rev-vdW-DF2 that found a state over 0.1 eV lower (3% of a mean formation energy) in 6 of them, by at most 0.8 eV. The larger ones among them had had about 50 to 65 starts on PET-MAD, where later ones have 112."], "first_starts_that_became_something_else_on_PET-MAD": {"SiI2N(C(CH3)(NCH3))(CH3)* + I*": 6}, "adsorption_energy_eV": {"reaction": "SiI3N(C(CH3)(NCH3))(CH3)(g) → SiI3N(C(CH3)(NCH3))(CH3)*", "rev-vdW-DF2": -1.95, "r²SCAN+rVV10": -2.28, "optB88-vdW": -2.01, "signs": "agree"}, "formation_energy_eV": {"reaction": "4 CH4(g) + 2 NH3(g) + SiH4(g) + 3 HI(g) → SiI3N(C(CH3)(NCH3))(CH3)* + 10 H2(g)", "rev-vdW-DF2": -0.12, "r²SCAN+rVV10": 0.06, "optB88-vdW": -0.32, "signs": "differ"}, "desorption": {"about": "Whole, by detailed balance with an ideal gas, assuming that every collision sticks with no barrier, on 15 sites a nm². It may react sooner. The adsorbate's atoms vibrate harmonically on a rigid slab, with imaginary modes and those under 50 cm⁻¹ raised to that, which understates the entropy of what is loosely bound.", "°C": [200, 300, 400], "rev-vdW-DF2_zero_point_change_on_adsorbing_eV": -0.01, "free_energy_of_adsorption_at_10_Pa_eV": {"rev-vdW-DF2": [-0.27, 0.08, 0.43], "r²SCAN+rVV10": [-0.6, -0.25, 0.1], "optB88-vdW": [-0.34, 0.02, 0.37]}, "log10_rate_constant_per_s": {"rev-vdW-DF2": [0.7, 4.2, 6.7], "r²SCAN+rVV10": [-2.8, 1.4, 4.3], "optB88-vdW": [0.0, 3.7, 6.2], "range": [3.5, 2.8, 2.4]}, "unbound_at_this_structure_or_too_weakly_bound_for_a_rate_in": ["RPBE"]}, "in_rev-vdW-DF2": {"bonded": "N to 1 Si; C to 1 Si; I to 1 Ni", "bonds_to_the_slab_Å": {"N5–Si(s)": [1.76], "C6–Si(s)": [2.03], "I17–Ni(s)": [2.63]}, "own_bonds_Å": {"C1–N5": 1.46, "N5–C6": 1.46, "C6–C7": 1.53, "C6–N11": 1.54, "N11–C12": 1.46, "N11–Si16": 1.72, "Si16–I17": 2.51, "Si16–I18": 2.48, "Si16–I19": 2.49}, "bader_charge_e": -1.2, "bader_charges_e": {"C1": 0.32, "N5": -1.38, "C6": 0.07, "C7": -0.0, "N11": -1.43, "C12": 0.33, "Si16": 1.98, "I17": -0.32, "I18": -0.44, "I19": -0.42}, "work_function_eV": {"clean": 5.02, "with_it": 4.44}, "d_band_centre_of_the_bonded_atoms_when_clean_eV": -1.77, "largest_move_of_a_slab_atom_Å": 0.51, "wavenumbers_cm-1": "14 17 29 40 49 71 84 86 100 115 139 166 181 210 228 230 257 272 282 315 354 371 384 401 444 474 625 705 806 860 1007 1022 1033 1052 1076 1082 1115 1166 1187 1347 1364 1393 1401 1412 1415 1424 1434 1452 2676 2884 2917 2947 2977 2982 2989 3024 3025", "poses_and_their_eV_above_it_on_the_structures_mesh": [["N to 1 Si; C to 1 Si; I to 1 Ni", 0.0], ["N to 1 Si; C to 1 Si; I to 1 Ni", 0.09], ["N to 1 Si; C to 1 Si; I to 1 Ni (×2)", 0.15]]}, "run_times": ["a search for a fragment's poses with the learned potential PET-MAD (139 atoms): 1,351 s on 16 vCPUs (AMD EPYC).", "relaxations with a learned potential, and not DFT (139 atoms): 58 s on one shared H100.", "rev-vdW-DF2 relaxation of a slab, 5 runs (120 to 139 atoms): 128 to 929 s each on 16 vCPUs (Intel Xeon).", "rev-vdW-DF2 single point on a slab, with a search for lower electronic states, 2 runs (120 atoms): 95 to 746 s each on 16 vCPUs (Intel Xeon).", "r²SCAN+rVV10 single point on a slab, with a search for lower electronic states, 2 runs (120 to 139 atoms): 458 to 472 s each on 16 vCPUs (Intel Xeon).", "optB88-vdW single point on a slab, with a search for lower electronic states, 2 runs (120 to 139 atoms): 111 to 124 s each on 16 vCPUs (AMD EPYC).", "RPBE single point on a slab, with a search for lower electronic states, 2 runs (120 to 139 atoms): 85 to 119 s each on 16 vCPUs (AMD EPYC, Intel Xeon).", "a run of the DFT code that needed more memory (139 atoms): 686 s on 16 vCPUs (AMD EPYC).", "rev-vdW-DF2 single point on a slab, with a search for lower electronic states (139 atoms): 337 s on 32 vCPUs (AMD EPYC).", "rev-vdW-DF2 force constants of an adsorbate by finite differences in the DFT code, 4 runs (139 atoms): 699 to 2,486 s each on 16 vCPUs (AMD EPYC, Intel Xeon)."]}